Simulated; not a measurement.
{"formula": "ZrSe2", "space_group": "P-3m1", "property": "the gap, split-off energies, and Rashba and valley splittings of an insulator", "method": {"name": "a study of the band edges with spin–orbit coupling, starting from the crystal as relaxed in r²SCAN+rVV10", "program": "dft", "settings": {"functional": "r2SCAN"}, "run_in": "r²SCAN with spin–orbit coupling", "as_run": ["The DFT code calculated the crystal again in r²SCAN with spin–orbit coupling, self-consistently and with no atom moved."], "in_general": "The DFT code finds the band edges self-consistently with spin–orbit coupling, on the ground state's structure. A Rashba or other linear coefficient is half the slope at which the spins' branches part, from where time reversal joins them. In r²SCAN, split-off energies lie typically 5% under the measurements in Carrier and Wei (arXiv:cond-mat/0403409). One giant Rashba splitting matches Sakano's photoemission (arXiv:1205.3005). The gaps are too narrow. The DFT code gives the levels and spins. Our own scripts take their differences and slopes, and take the crystal field out of a split-off energy by Hopfield's model."}, "notes": ["The DFT code calculated the crystal again in r²SCAN with spin–orbit coupling, self-consistently and with no atom moved.", "The crystal has an inversion, which with time reversal keeps every level twofold, so no band's spins are split."], "structure": {"cell": {"a": 3.788, "c": 6.183}, "sites": [["Zr", "1a", 0, 0, 0], ["Se", "2d", "1/3", "2/3", 0.2537]], "relaxed_in": "r²SCAN+rVV10", "starting_structure": "a calculated one from the Materials Project"}, "values": {"band_gap_with_spin–orbit_coupling_in_r²SCAN_in_eV": 0.48, "split-off_energy_of_the_valence_edge_in_r²SCAN_in_eV": 0.47, "spin_splitting_at_the_valence_edge_in_r²SCAN_in_meV": 0, "linear_coefficient_of_the_valence_edge's_spin_splitting_in_r²SCAN_in_eV_Å": 0, "share_of_Rashba's_pattern_in_the_valence_edge's_spins_in_r²SCAN_in_%": 0, "share_of_the_valence_edge's_spins_on_one_axis_in_r²SCAN_in_%": null, "overall_share_of_the_valence_edge's_spins_on_one_axis_in_r²SCAN_in_%": null, "split-off_energy_of_the_conduction_edge_in_r²SCAN_in_eV": null, "spin_splitting_at_the_conduction_edge_in_r²SCAN_in_meV": 0, "linear_coefficient_of_the_conduction_edge's_spin_splitting_in_r²SCAN_in_eV_Å": 0, "share_of_Rashba's_pattern_in_the_conduction_edge's_spins_in_r²SCAN_in_%": 0, "share_of_the_conduction_edge's_spins_on_one_axis_in_r²SCAN_in_%": null, "overall_share_of_the_conduction_edge's_spins_on_one_axis_in_r²SCAN_in_%": null, "valley_splitting_of_the_valence_edge_in_r²SCAN_in_meV": 0}, "notes_on_the_results": {"notes": ["Band gap with the coupling: 0.48 eV, indirect, from Γ to L, against 0.61 eV without it.", "Without the coupling, the valence edge at Γ has three levels within 58 meV. With it, the second pair of levels there lies 36 meV lower than the first, and the third 491 meV lower. That fits one threefold level which the crystal field has split, with a split-off energy of 470 meV, though the levels' orbitals weren't examined.", "Without the coupling, the conduction edge isn't a threefold level that lies clear of the other bands, so it gets no split-off energy."]}, "run_times": {"this_calculation": ["r²SCAN single point, 2 runs (3 atoms): 1 s (144 k-points) and 2 s (576 k-points) on 4 vCPUs (AMD EPYC).", "r²SCAN single point with band energies, 3 runs (3 atoms, 320 k-points): from 2 s (bands at 33 k-points) to 4 s (bands at 12 k-points) on 4 vCPUs, summing to 9 s.", "r²SCAN+SOC single point with band energies (3 atoms, 240 k-points, with a search for the band edges over many further k-points): 22 s on 4 vCPUs (AMD EPYC).", "Together these used 2.3 vCPU-minutes."]}}